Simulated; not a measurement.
{"material": "β-AlGaO₃/β-Al₁.₅In₀.₂₅Ga₀.₂₅O₃ on β-AlGaO₃(001)", "family": "junctions of β-Ga₂O₃'s alloys", "design": {"substrate": "beta-AlGaO3", "face": "001", "first": "beta-AlGaO3", "second": "beta-Al1.5In0.25Ga0.25O3"}, "junction": "β-AlGaO₃/β-Al₁.₅In₀.₂₅Ga₀.₂₅O₃ on β-AlGaO₃(001)", "structure": "β-gallia", "substrate": "β-AlGaO₃", "face": "(001)", "method": {"program": "dft", "version": "0.2.0 for most permittivities and relaxations of superlattices", "settings": "PAW at 520 eV. Each layer is relaxed in r²SCAN as a strained bulk crystal. Its band edges are those of a dielectric-dependent hybrid, which is PBE0 with its share of exact exchange set once to the inverse of the layer's electronic permittivity in r²SCAN. r²SCAN adds the shifts from a finer k-mesh and from spin–orbit coupling. The potentials at the atoms of an r²SCAN superlattice line up the two layers, whose middles are held while the interfaces relax, and the barriers are the mean of its two interfaces'."}, "check_against_measurements": {"summary": "The barrier for electrons was compared with 10 measured junctions of β-(Al,Ga)₂O₃ on β-Ga₂O₃ (Bhuiyan et al., 2020, 2021 and 2023; Wakabayashi et al., 2018), each a valence offset from photoemission plus measured gaps, with up to 52% Al, which was rounded to eighths. Its mean error was 0.07 eV in a value and 0.12 eV in a change between two junctions, but nine of the ten come from one laboratory and are uncertain by 0.15 to 0.2 eV, and four are on (100), which isn't offered here since its calculated value depends by up to 0.2 eV on where the alloy's cell is cut. The barrier for holes, on which the type of alignment rests, failed its check, and the face's effect, alloys with In or more Al, other substrates and the gaps are unchecked.", "properties": {"barrier for electrons": {"bar": "met", "least_change_taken_as_resolved": "0.2 eV"}}, "failed": {"barrier for holes": "an error in a change of 0.133 eV, against a bar of 0.06 and 0.125 for predicting no change"}}, "warnings": "An alloy is one small ordered cell, the interfaces are undoped, and the atoms don't vibrate. Whether a layer could be grown, or would relax its strain, separate or take another structure, is untested.", "definitions": "The barrier for electrons is the second layer's conduction edge less the first's, and that for holes is the first's valence edge less the second's. Of the four methods, the last is the result, and the only one that the check against measurements speaks of. The substrate only sets the lattice in the plane. Strain is positive under tension, against a lattice that in an alloy is interpolated linearly between calculated ones.", "barriers_from_the_first_layer_into_the_second_eV": {"r²SCAN": {"electrons": -0.053, "holes": 0.013}, "HSE06": {"electrons": -0.108, "holes": 0.006}, "dielectric-dependent hybrid": {"electrons": -0.071, "holes": 0.096}, "that hybrid with spin–orbit coupling": {"electrons": -0.07, "holes": 0.096}}, "calculated_alignment": "between straddling and staggered, as one barrier is under 0.1 eV", "layers": [{"material": "β-AlGaO₃", "is_an_ordered_model_of_an_alloy": true, "strains_along_the_cell_vectors_in_the_plane_percent": [0.0, 0.0], "principal_strains_in_the_plane_percent": [0.0, 0.0], "strain_along_the_growth_percent": -0.18, "mean_bonds_A": {"Al–O": 1.931, "Ga–O in tetrahedra": 1.842}, "electronic_permittivity_r2scan": 3.34, "share_of_exact_exchange": 0.299, "orbitals_of_the_edges_r2scan": {"valence": {"O 2p": 0.982, "Ga 4p": 0.007}, "conduction": {"O 2s": 0.309, "O 2p": 0.058, "Al 3s": 0.198, "Ga 4s": 0.426, "Ga 4p": 0.008}}, "gap_eV": {"r²SCAN": 3.946, "HSE06": 5.096, "dielectric-dependent hybrid": 6.348, "that hybrid with spin–orbit coupling": 6.349}, "structure_before_relaxing_A": {"symbols": ["O", "O", "O", "O", "O", "O", "O", "O", "O", "O", "O", "O", "Al", "Al", "Al", "Al", "Ga", "Ga", "Ga", "Ga"], "cell": [[12.031, 0.0, 0.0], [0.0, 2.974, 0.0], [-1.37547, 0.0, 5.545978]], "positions": [[1.833813, 0.0, 0.610058], [7.849313, 1.487, 0.610058], [5.61388, 0.0, 1.425316], [11.62938, 1.487, 1.425316], [9.348556, 0.0, 2.423593], [3.333056, 1.487, 2.423593], [1.306973, 0.0, 3.122386], [7.322473, 1.487, 3.122386], [5.04165, 0.0, 4.120662], [-0.97385, 1.487, 4.120662], [8.821716, 0.0, 4.935921], [2.806216, 1.487, 4.935921], [7.508562, 0.0, 1.741437], [1.493062, 1.487, 1.741437], [3.146967, 0.0, 3.804541], [9.162467, 1.487, 3.804541], [10.666239, 0.0, 1.136926], [4.650739, 1.487, 1.136926], [-0.010709, 0.0, 4.409053], [6.004791, 1.487, 4.409053]]}, "structure_after_relaxing_A": {"symbols": ["O", "O", "O", "O", "O", "O", "O", "O", "O", "O", "O", "O", "Al", "Al", "Al", "Al", "Ga", "Ga", "Ga", "Ga"], "cell": [[12.031, 0.0, 0.0], [0.0, 2.974, 0.0], [-1.41516, 0.0, 5.535791]], "positions": [[1.809234, -0.0, 0.648002], [7.824734, 1.487, 0.648002], [5.663588, -0.0, 1.438131], [11.679088, 1.487, 1.438131], [9.301031, -0.0, 2.425845], [3.285531, 1.487, 2.425845], [1.314809, -0.0, 3.109946], [7.330309, 1.487, 3.109946], [4.952252, -0.0, 4.09766], [-1.063248, 1.487, 4.09766], [8.806607, -0.0, 4.887789], [2.791107, 1.487, 4.887789], [7.492344, -0.0, 1.759351], [1.476844, 1.487, 1.759351], [3.123496, -0.0, 3.77644], [9.138996, 1.487, 3.77644], [10.650722, -0.0, 1.130637], [4.635222, 1.487, 1.130637], [-0.034882, -0.0, 4.405154], [5.980618, 1.487, 4.405154]]}}, {"material": "β-Al₁.₅In₀.₂₅Ga₀.₂₅O₃", "is_an_ordered_model_of_an_alloy": true, "strains_along_the_cell_vectors_in_the_plane_percent": [-0.58, -0.5], "principal_strains_in_the_plane_percent": [-0.58, -0.5], "strain_along_the_growth_percent": 0.61, "mean_bonds_A": {"In–O": 2.125, "Al–O": 1.943, "Al–O in tetrahedra": 1.776, "Ga–O in tetrahedra": 1.822}, "electronic_permittivity_r2scan": 3.21, "share_of_exact_exchange": 0.312, "orbitals_of_the_edges_r2scan": {"valence": {"O 2p": 0.978, "Al 3p": 0.013}, "conduction": {"O 2s": 0.276, "O 2p": 0.121, "In 5s": 0.223, "Al 3s": 0.193, "Al 3p": 0.02, "Ga 4s": 0.155, "Ga 4p": 0.007}}, "gap_eV": {"r²SCAN": 3.905, "HSE06": 4.994, "dielectric-dependent hybrid": 6.373, "that hybrid with spin–orbit coupling": 6.374}, "structure_before_relaxing_A": {"symbols": ["O", "O", "O", "O", "O", "O", "O", "O", "O", "O", "O", "O", "In", "Al", "Al", "Al", "Al", "Al", "Al", "Ga"], "cell": [[12.031, 0.0, 0.0], [0.0, 2.974, 0.0], [-1.339712, 0.0, 5.579015]], "positions": [[1.837747, 0.0, 0.613692], [7.853247, 1.487, 0.613692], [5.62307, 0.0, 1.433807], [11.63857, 1.487, 1.433807], [9.364183, 0.0, 2.438029], [3.348683, 1.487, 2.438029], [1.327105, 0.0, 3.140985], [7.342605, 1.487, 3.140985], [5.068218, 0.0, 4.145208], [-0.947282, 1.487, 4.145208], [8.853541, 0.0, 4.965323], [2.838041, 1.487, 4.965323], [7.51979, 0.0, 1.751811], [1.50429, 1.487, 1.751811], [3.171498, 0.0, 3.827204], [9.186998, 1.487, 3.827204], [10.673569, 0.0, 1.143698], [4.658069, 1.487, 1.143698], [0.017719, 0.0, 4.435317], [6.033219, 1.487, 4.435317]]}, "structure_after_relaxing_A": {"symbols": ["O", "O", "O", "O", "O", "O", "O", "O", "O", "O", "O", "O", "In", "Al", "Al", "Al", "Al", "Al", "Al", "Ga"], "cell": [[12.031, 0.0, 0.0], [0.0, 2.974, 0.0], [-1.31322, 0.0, 5.594619]], "positions": [[1.797656, -0.0, 0.627167], [7.945393, 1.487, 0.465189], [5.387468, -0.0, 1.304083], [11.679955, 1.487, 1.469335], [9.56389, 0.0, 2.553542], [3.272575, 1.487, 2.386326], [1.311425, -0.0, 3.156736], [7.462952, 1.487, 3.33876], [4.960797, -0.0, 4.039269], [-0.817852, 1.487, 4.227406], [9.092026, 0.0, 5.068895], [2.82572, 1.487, 4.896857], [7.481259, 0.0, 1.80549], [1.463087, 1.487, 1.77316], [3.114153, -0.0, 3.752615], [9.366864, 1.487, 3.941909], [10.765619, 0.0, 1.207643], [4.469721, 1.487, 1.03818], [0.08208, 0.0, 4.49071], [5.953015, 1.487, 4.402921]]}}], "superlattice": {"thicknesses_A": {"β-Al₁.₅In₀.₂₅Ga₀.₂₅O₃": 14.0, "β-AlGaO₃": 13.8}, "atoms_held": [1, 4, 7, 10, 13, 16, 19, 21, 23, 25, 26, 28, 31, 34, 37, 39, 41, 44, 46, 48, 51, 53, 54, 56, 58, 60, 63, 66, 69, 72, 75, 78, 80, 82, 85, 88, 91, 93, 95, 98], "structure_before_relaxing_A": {"symbols": ["O", "O", "O", "O", "O", "O", "O", "O", "O", "O", "O", "O", "O", "O", "O", "O", "O", "O", "O", "O", "O", "O", "O", "O", "O", "O", "O", "O", "O", "O", "In", "In", "In", "Al", "Al", "Al", "Al", "Al", "Al", "Al", "Al", "Al", "Al", "Al", "Al", "Al", "Al", "Al", "Ga", "Ga", "O", "O", "O", "O", "O", "O", "O", "O", "O", "O", "O", "O", "O", "O", "O", "O", "O", "O", "O", "O", "O", "O", "O", "O", "O", "O", "O", "O", "O", "O", "Al", "Al", "Al", "Al", "Al", "Al", "Al", "Al", "Al", "Al", "Ga", "Ga", "Ga", "Ga", "Ga", "Ga", "Ga", "Ga", "Ga", "Ga"], "cell": [[12.031, 0.0, 0.0], [0.0, 2.974, 0.0], [5.21005, 0.0, 27.826025]], "positions": [[1.797656, 0.0, 0.627167], [12.515436, 0.0, 6.221786], [11.202216, 0.0, 11.816405], [7.945393, 1.487, 0.465189], [6.632173, 1.487, 6.059808], [5.318953, 1.487, 11.654427], [5.387468, 0.0, 1.304083], [4.074248, 0.0, 6.898702], [2.761028, 0.0, 12.493321], [11.679955, 1.487, 1.469335], [10.366735, 1.487, 7.063954], [9.053515, 1.487, 12.658573], [9.56389, 0.0, 2.553542], [8.25067, 0.0, 8.148161], [6.93745, 0.0, 13.74278], [3.272575, 1.487, 2.386326], [1.959355, 1.487, 7.980945], [12.677135, 1.487, 13.575564], [1.311425, 0.0, 3.156736], [12.029205, 0.0, 8.751355], [7.462952, 1.487, 3.33876], [6.149732, 1.487, 8.933379], [4.960797, 0.0, 4.039269], [3.647577, 0.0, 9.633888], [11.213148, 1.487, 4.227406], [9.899928, 1.487, 9.822025], [9.092026, 0.0, 5.068895], [7.778806, 0.0, 10.663514], [2.82572, 1.487, 4.896857], [13.5435, 1.487, 10.491476], [7.481259, 0.0, 1.80549], [6.168039, 0.0, 7.400109], [4.854819, 0.0, 12.994728], [1.463087, 1.487, 1.77316], [12.180867, 1.487, 7.367779], [10.867647, 1.487, 12.962398], [3.114153, 0.0, 3.752615], [1.800933, 0.0, 9.347234], [9.366864, 1.487, 3.941909], [8.053644, 1.487, 9.536528], [10.765619, 0.0, 1.207643], [9.452399, 0.0, 6.802262], [8.139179, 0.0, 12.396881], [4.469721, 1.487, 1.03818], [3.156501, 1.487, 6.632799], [13.874281, 1.487, 12.227418], [12.11308, 0.0, 4.49071], [10.79986, 0.0, 10.085329], [5.953015, 1.487, 4.402921], [4.639795, 1.487, 9.99754], [9.849604, 0.0, 17.402445], [8.434444, 0.0, 22.938236], [3.834104, 1.487, 17.402445], [14.449944, 1.487, 22.938236], [13.703958, 0.0, 18.192574], [12.288798, 0.0, 23.728365], [7.688458, 1.487, 18.192574], [6.273298, 1.487, 23.728365], [5.310401, 0.0, 19.180288], [15.926241, 0.0, 24.716079], [11.325901, 1.487, 19.180288], [9.910741, 1.487, 24.716079], [10.770339, 0.0, 14.328598], [9.355179, 0.0, 19.864389], [7.940019, 0.0, 25.40018], [4.754839, 1.487, 14.328598], [15.370679, 1.487, 19.864389], [13.955519, 1.487, 25.40018], [14.407782, 0.0, 15.316312], [12.992622, 0.0, 20.852103], [11.577462, 0.0, 26.387894], [8.392282, 1.487, 15.316312], [6.977122, 1.487, 20.852103], [5.561962, 1.487, 26.387894], [6.231137, 0.0, 16.106441], [4.815977, 0.0, 21.642232], [15.431817, 0.0, 27.178023], [12.246637, 1.487, 16.106441], [10.831477, 1.487, 21.642232], [9.416317, 1.487, 27.178023], [3.501714, 0.0, 18.513794], [14.117554, 0.0, 24.049585], [9.517214, 1.487, 18.513794], [8.102054, 1.487, 24.049585], [12.579026, 0.0, 14.995092], [11.163866, 0.0, 20.530883], [9.748706, 0.0, 26.066674], [6.563526, 1.487, 14.995092], [5.148366, 1.487, 20.530883], [15.764206, 1.487, 26.066674], [6.660092, 0.0, 17.88508], [5.244932, 0.0, 23.420871], [12.675592, 1.487, 17.88508], [11.260432, 1.487, 23.420871], [9.420648, 0.0, 15.623806], [8.005488, 0.0, 21.159597], [6.590328, 0.0, 26.695388], [3.405148, 1.487, 15.623806], [14.020988, 1.487, 21.159597], [12.605828, 1.487, 26.695388]]}, "structure_after_relaxing_A": {"symbols": ["O", "O", "O", "O", "O", "O", "O", "O", "O", "O", "O", "O", "O", "O", "O", "O", "O", "O", "O", "O", "O", "O", "O", "O", "O", "O", "O", "O", "O", "O", "In", "In", "In", "Al", "Al", "Al", "Al", "Al", "Al", "Al", "Al", "Al", "Al", "Al", "Al", "Al", "Al", "Al", "Ga", "Ga", "O", "O", "O", "O", "O", "O", "O", "O", "O", "O", "O", "O", "O", "O", "O", "O", "O", "O", "O", "O", "O", "O", "O", "O", "O", "O", "O", "O", "O", "O", "Al", "Al", "Al", "Al", "Al", "Al", "Al", "Al", "Al", "Al", "Ga", "Ga", "Ga", "Ga", "Ga", "Ga", "Ga", "Ga", "Ga", "Ga"], "cell": [[12.031, 0.0, 0.0], [0.0, 2.974, 0.0], [5.21005, 0.0, 27.826025]], "positions": [[1.802522, -0.0, 0.676862], [12.515436, 0.0, 6.221786], [11.214901, 0.0, 11.799077], [8.000451, 1.487, 0.436444], [6.632173, 1.487, 6.059808], [5.294791, 1.487, 11.646659], [5.395171, -0.0, 1.355037], [4.074248, 0.0, 6.898702], [2.721205, 0.0, 12.47306], [11.665319, 1.487, 1.429428], [10.366735, 1.487, 7.063954], [9.047338, 1.487, 12.655117], [9.567345, 0.0, 2.548729], [8.25067, 0.0, 8.148161], [6.876479, 0.0, 13.676974], [3.268218, 1.487, 2.408989], [1.959355, 1.487, 7.980945], [12.682995, 1.487, 13.574837], [1.304215, -0.0, 3.161573], [12.029205, 0.0, 8.751355], [7.459246, 1.487, 3.322956], [6.149732, 1.487, 8.933379], [4.955483, -0.0, 4.063291], [3.647577, 0.0, 9.633888], [11.214228, 1.487, 4.222607], [9.899928, 1.487, 9.822025], [9.092026, 0.0, 5.068895], [7.775686, 0.0, 10.654623], [2.82572, 1.487, 4.896857], [13.532923, 1.487, 10.479128], [7.495979, 0.0, 1.771445], [6.168039, 0.0, 7.400109], [4.783906, -0.0, 12.967211], [1.446474, 1.487, 1.799302], [12.180867, 1.487, 7.367779], [10.872209, 1.487, 12.938901], [3.117599, -0.0, 3.75979], [1.800933, 0.0, 9.347234], [9.361624, 1.487, 3.933306], [8.053644, 1.487, 9.536528], [10.738857, 0.0, 1.17355], [9.452399, 0.0, 6.802262], [8.124458, 0.0, 12.382373], [4.483942, 1.487, 1.082455], [3.156501, 1.487, 6.632799], [13.848871, 1.487, 12.210687], [12.11308, 0.0, 4.49071], [10.800108, 0.0, 10.071656], [5.953015, 1.487, 4.402921], [4.638254, 1.487, 9.984577], [9.880935, -0.0, 17.418278], [8.434444, 0.0, 22.938236], [3.820476, 1.487, 17.416681], [14.449944, 1.487, 22.938236], [13.703958, 0.0, 18.192574], [12.298834, -0.0, 23.741579], [7.688458, 1.487, 18.192574], [6.274888, 1.487, 23.709026], [5.310401, 0.0, 19.180288], [15.94203, -0.0, 24.736379], [11.325901, 1.487, 19.180288], [9.901401, 1.487, 24.708962], [10.746244, 0.0, 14.294432], [9.355179, 0.0, 19.864389], [7.92688, 0.0, 25.389025], [4.762049, 1.487, 14.500576], [15.370679, 1.487, 19.864389], [13.986932, 1.487, 25.392925], [14.384945, 0.0, 15.254796], [12.992622, 0.0, 20.852103], [11.527175, -0.0, 26.366112], [8.448859, 1.487, 15.364803], [6.977122, 1.487, 20.852103], [5.597529, 1.487, 26.379499], [6.293487, 0.0, 16.122956], [4.815977, 0.0, 21.642232], [15.541092, -0.0, 27.266298], [12.253111, 1.487, 16.073451], [10.831477, 1.487, 21.642232], [9.360018, 1.487, 27.181891], [3.501714, 0.0, 18.513794], [14.150664, 0.0, 24.051513], [9.517214, 1.487, 18.513794], [8.094317, 1.487, 24.044398], [12.548039, 0.0, 14.931366], [11.163866, 0.0, 20.530883], [9.703606, -0.0, 26.064361], [6.641979, 1.487, 15.028917], [5.148366, 1.487, 20.530883], [15.791406, 1.487, 26.131488], [6.66874, -0.0, 17.900375], [5.244932, 0.0, 23.420871], [12.662606, 1.487, 17.871013], [11.260432, 1.487, 23.420871], [9.458542, -0.0, 15.643723], [8.005488, 0.0, 21.159597], [6.601874, -0.0, 26.713413], [3.332257, 1.487, 15.67662], [14.020988, 1.487, 21.159597], [12.56697, 1.487, 26.574465]]}}, "run_times": ["r²SCAN relaxation of a strained layer in the DFT code, 2 runs (20 atoms): 29 to 53 s each on 16 vCPUs (Intel Xeon).", "r²SCAN bands and permittivity of a strained layer in the DFT code, 2 runs (20 atoms): 56 to 99 s each on 16 vCPUs (AMD EPYC).", "r²SCAN, HSE06, dielectric-dependent hybrid and spin–orbit levels of a strained layer in the DFT code, 2 runs (20 atoms): 61 to 83 s each on 16 vCPUs (AMD EPYC, Intel Xeon).", "r²SCAN relaxation of the superlattice (100 atoms): 101 s on 16 vCPUs (Intel Xeon)."]}